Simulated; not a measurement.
{"formula": "Bi2(SeO3)2(SeO4)", "space_group": "C2/c", "property": "core-level binding energy in X-ray photoemission", "of": {"line": "Bi 4f7/2"}, "method": {"name": "HSE06 without the valence electrons' spin–orbit coupling, with a core electron taken out of one atom in a supercell of 60 atoms, and the valence electrons relaxed (ΔSCF)", "program": "dft", "known_error": "In our tests without moments, this calculation in HSE06 put 15 measured lines of elements past Ti too low by 0.4 to 2.8 eV, so only differences between one element's crystals should be set against measurements."}, "notes": ["The hole leaves the supercell charged. The DFT code adds 0.52 eV for its periodic images, with the electrons' permittivity of 3.7 to 4.4 that it gives in r²SCAN.", "Counted from the valence band's top, an energy tells as much of that top as of the atom's charge, and a spectrum that is counted from the Fermi level would lie higher.", "The energies are the calculation's own, with no measured line to set their scale. In the supercell, the DFT code's search for a lower state of the electrons was off. Satellites, vibrations and surfaces are left out.", "The remaining notes are on the crystal's structure and ground state.", "With spin–orbit coupling a gap in r²SCAN is usually too narrow, so it needn't be nearer the real one than the gap without."], "caution": "The crystal's structure or ground state is in some doubt; see the notes after the results.", "values": {"binding_energy_from_the_valence_band_top_eV": 155.57, "counted_from": "the valence band's top"}, "structure": {"cell": {"a": 15.994, "b": 7.568, "c": 8.089, "beta": 112.99}, "sites": [["Bi", "8f", 0.18, 0.1536, 0.1505], ["Se", "4e", 0, 0.8911, 0.25], ["Se", "8f", 0.1261, 0.4271, 0.4675], ["O", "8f", 0.0196, 0.2282, 0.9318], ["O", "8f", 0.0927, 0.0121, 0.305], ["O", "8f", 0.1294, 0.3747, 0.2654], ["O", "8f", 0.1914, 0.2711, 0.6112], ["O", "8f", 0.2053, 0.3995, 0.0185]], "relaxed_in": "r²SCAN", "starting_structure": "a measured one from the Crystallography Open Database"}, "ground_state": {"method": "r²SCAN", "program": "dft", "energy_above_hull_meV_per_atom": 0, "magnetic_order": "none"}, "notes_on_the_results": {"notes": ["The same calculation in plain r²SCAN gives 157.35 eV. Part of that difference is the core's own, and alike in all of the element's crystals.", "The remaining notes are on the crystal's structure and ground state.", "The ground state's band edges weren't searched for again with spin–orbit coupling, so its gap with that may be too wide.", "Without spin–orbit coupling, a wide gap in r²SCAN of an oxide of Bi is typically within about 10% of the measured edge of absorption."]}, "run_times": {"this_property": ["HSE06 single point (30 atoms, 12 k-points): 23 s on 16 vCPUs (AMD EPYC).", "r²SCAN DFPT permittivity and Born charges with their ground state (30 atoms, 3×3×3 k-mesh, 3×3×3 k-mesh for the density and further k-points of its own for the field's response): 16 s on 16 vCPUs (AMD EPYC).", "pydefect, image-charge correction: 1 s on 4 vCPUs (AMD EPYC).", "HSE06 ΔSCF core-level binding energy from a ground state and a spin-polarised core-hole run (60 atoms, 6 k-points): 9.0 min on 32 vCPUs (AMD EPYC).", "r²SCAN single point (30 atoms, 12 k-points): 9 s on 4 vCPUs (AMD EPYC).", "r²SCAN ΔSCF core-level binding energy from a ground state and a spin-polarised core-hole run (60 atoms, 6 k-points): 43 s on 16 vCPUs (AMD EPYC).", "Together these used 5.2 vCPU-hours."]}}